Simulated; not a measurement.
{"formula": "Sc6Co5Ir", "space_group": "Cmmm", "property": "relaxed structure and formation energy", "method": {"name": "r²SCAN", "program": "dft", "known_error": "On magnetic metals in our tests, it missed measured formation enthalpies by 0.08 eV per atom and volumes by 2% on average. Its competing phases and elements may have used any of our builds. Put on one zero, their energies agreed within 0.13 meV per atom in nine of ten, but about one magnetic run in fifty ended in another state."}, "notes": ["A learned potential took the relaxation's first steps, and DFT finished it. No distortion of lower symmetry was looked for, except any that an order of spins or orbitals brings, so the crystal may be unstable against one.", "The values with spin–orbit coupling rest on a further run, with no atom moved and the spins started along c. All the others leave it out.", "The hull is built from a list of measured and predicted phases of these elements, in the same method. Most of those were relaxed by a learned potential and then loosely by DFT, which in a few left the potential's cell as it was.", "In our tests the cohesive energies of 22 transition metals missed by 0.4 eV per atom on average, and a compound carries its elements' errors in proportion.", "The states at the Fermi level are averaged over about 0.1 eV.", "A label such as Sc1 counts that element's sites, in the structure's order.", "The formation energy is relative to hcp Sc (ferromagnetic in r²SCAN, unlike the real metal; the moments lower that metal by about 40 meV per Sc atom), ferromagnetic fcc Co (lower in r²SCAN than its usual form) and fcc Ir.", "Our list of phases has no other structure of this formula, so none was compared.", "r²SCAN puts the magnetic metals Cr, Fe and Co too low in energy beside many of their compounds, so one that has been made can seem unstable, most of all where that element is among its competing phases. In our tests, the formation energies of CoSb, Co₂P, Zr₂Co, HfCo₂, FeGe, FeSi and Cr₃Si lay about 0.1 to 0.2 eV per atom above measured ones, but those of Pt's alloys with Cr or Fe (CrPt₃, FePt, FePt₃ and Fe₃Pt) lay about as far below.", "r²SCAN can give a metal moments that are too large, or that the real one lacks, and can choose the wrong order."], "caution": "Some of these results are doubtful; see the notes after them.", "structure": {"cell": {"a": 4.447, "b": 13.358, "c": 6.353}, "sites": [["Sc", "4k", 0, 0, 0.2478], ["Sc", "8n", 0, 0.3325, 0.2486], ["Co", "2b", 0.5, 0, 0], ["Co", "4i", 0, 0.1663, 0], ["Co", "4j", 0, 0.1668, 0.5], ["Ir", "2c", 0.5, 0, 0.5]], "relaxed_in": "r²SCAN", "before_relaxation": {"source": "a calculated one from the Alexandria database", "space_group": "Cmmm", "cell": {"a": 4.443, "b": 13.321, "c": 6.29}, "sites": [["Sc", "4k", 0, 0, 0.2455], ["Sc", "8n", 0, 0.3313, 0.248], ["Co", "2b", 0.5, 0, 0], ["Co", "4i", 0, 0.1662, 0], ["Co", "4j", 0, 0.1669, 0.5], ["Ir", "2c", 0.5, 0, 0.5]]}}, "values": {"formation_energy_eV_per_atom": -0.447, "energy_above_hull_meV_per_atom": 4, "cohesive_energy_eV_per_atom": 5.02, "band_gap_eV": 0.0, "states_at_fermi_level_per_eV_per_atom": 0.27, "unenhanced_sommerfeld_coefficient_mJ_per_K2_per_mol_of_atoms": 0.63, "density_g_per_cm3": 6.66, "volume_Å3_per_atom": 15.72, "magnetic_order": "antiferromagnetic", "kind_of_order_is_decided_in_this_method": true, "net_moment_μB_per_formula_unit": 0.0, "formation_energy_with_spin_orbit_eV_per_atom": -0.445, "band_gap_with_spin_orbit_eV": 0.0, "states_at_fermi_level_with_spin_orbit_per_eV_per_atom": 0.27, "dimensions_of_bonding": 3, "is_polar": false, "nearest_neighbours_Å": {"Sc–Co": 2.72, "Sc–Ir": 2.74}, "neighbours": {"Sc1": "6 Co (4 at 2.72 and 2 at 2.74 Å), 2 Ir at 2.74 Å and 6 Sc (5 at 3.15 and 1 at 3.20 Å)", "Sc2": "7 Co (1 at 2.72, 3 at 2.73 and 3 at 2.74 Å), 1 Ir at 2.75 Å and 6 Sc at 3.13 to 3.19 Å", "Co1": "8 Sc (4 at 2.72 and 4 at 2.74 Å), 4 Co at 3.14 Å and 2 Ir at 3.18 Å", "Co2": "8 Sc (4 at 2.72 and 4 at 2.73 Å) and 6 Co (2 at 3.14, 2 at 3.15 and 2 at 3.18 Å)", "Co3": "8 Sc (2 at 2.73 and 6 at 2.74 Å), 4 Co (2 at 3.14 and 2 at 3.18 Å) and 2 Ir at 3.15 Å", "Ir": "8 Sc (4 at 2.74 and 4 at 2.75 Å) and 6 Co (4 at 3.15 and 2 at 3.18 Å)"}, "lowest_mixture_of_other_formulas": [{"formula": "ScCo", "space_group": "Pm-3m", "share_of_atoms": 0.667, "formation_energy_eV_per_atom": -0.295, "structure_is_from": "the Materials Project"}, {"formula": "Sc2CoIr", "space_group": "Fm-3m", "share_of_atoms": 0.333, "formation_energy_eV_per_atom": -0.763, "structure_is_from": "the Materials Project"}], "energy_above_that_mixture_meV_per_atom": 4}, "notes_on_the_results": {"notes": ["The relaxed crystal is itself among the listed phases, one from Alexandria.", "In its magnetic order, a distortion strains the crystal by up to 1.0%, which is averaged out in the structure that is given."]}, "run_times": {"relaxation_and_ground_state": ["The learned potential PET-OMat, first guess at the structure, which DFT may not use (12 atoms): 8 s on 4 vCPUs (Intel Xeon).", "r²SCAN single point, 2 runs (12 atoms, spin-polarised): 28 s (48 k-points) and 65 s (162 k-points, light settings) on 4 vCPUs (AMD EPYC).", "r²SCAN single point (24 atoms, 81 k-points, spin-polarised, light settings): 3.1 min on 16 vCPUs (AMD EPYC).", "r²SCAN relaxation, 5 runs (spin-polarised): from 17 s (12 atoms, 192 k-points, 5 steps) to 67 s (24 atoms, 288 k-points, 4 steps) on 16 vCPUs (AMD EPYC), summing to 3.1 min.", "r²SCAN single point, 12 runs (12 atoms, light settings): from 14 s (162 k-points) to 99 s (162 k-points, spin-polarised) on 4 vCPUs, summing to 8.6 min.", "r²SCAN single point, 28 runs (spin-polarised): from 12 s to 5.0 min (both of those: 24 atoms, 96 k-points, light settings) on 16 vCPUs, summing to 19 min.", "r²SCAN single point with band energies (24 atoms, 288 k-points, bands at 198 k-points, spin-polarised): 2.8 min on 16 vCPUs (Intel Xeon).", "r²SCAN single point with density of states (24 atoms, 54 k-points, 432-point k-mesh for the density of states, spin-polarised): 46 s on 16 vCPUs (AMD EPYC).", "r²SCAN+SOC single point with density of states (24 atoms, 54 k-points, 432-point k-mesh for the density of states): 3.5 min on 16 vCPUs (AMD EPYC).", "Together these used 9.4 vCPU-hours."]}}